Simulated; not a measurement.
{"property": "XPS core-level shifts at a defect", "host": "diamond", "formula": "C", "space_group": "Fd-3m", "defect": "Ni on a site of C", "symbol": "Ni_C(+2)", "charge": 2, "series": ["Core-level shifts of the host's atoms around a guest on a site of C in diamond"], "method": "Every value is calculated by DFT, and not measured, in the plane-wave PAW program VASP 6.6.1. The cell has 216 sites, on a lattice from r²SCAN in our DFT code, with one mean-value k-point, a cutoff of 410 eV, a finer grid for the density than usual and the PAW files C and Ni. The start is the lowest state of this charge in an earlier search of many sites, shapes and spins, in r²SCAN and HSE06. Its relaxation is in the meta-GGA r²SCAN, as a closed shell. That state's bonds, charges and core levels are used to choose at most three atoms, within 5.5 Å of the defect. On that structure, r²SCAN, the screened hybrid HSE06 and the GGA PBEsol give each one's binding energy as the difference of two total energies (ΔSCF), without and with a whole core hole. Its electron leaves the cell, the valence electrons relax, and the atoms and the other core electrons are held. The hole has no spin, and there is no spin–orbit coupling. Such an energy holds a constant of the PAW file, so only its shift is given, from a reference in the same supercell. Our own code aligns each cell with the perfect one by its far atoms' core levels, and takes out the potential of a charged defect's images, as Kumagai and Oba's point charges (Phys. Rev. B 89, 195205) in the crystal's calculated static permittivity. The warm-ups start from neutral atoms' density, which in a charged cell draws a harmless warning from VASP's mixer (BRMIX).", "definitions": "A positive shift is to a higher binding energy. It's that between two peaks of one sample, with one Fermi level, in the limit of few defects. A defect that moves the Fermi level also moves all the peaks together, which isn't counted. A charged defect's own potential is counted, with no screening by free carriers or by a nearby defect of the other sign. The initial-state part is from the Kohn–Sham core level in the ground state, and the screening part is the rest, which is negative where the electrons screen the hole better than at the reference. The final state is the one that an SCF with a closed shell reached, and there are no satellites, widths or intensities. Few atoms lie beside a dilute defect, so a shift doesn't show that its peak could be seen. A small v is a vacancy.", "lab_check": "This method missed its lab check, whose mark was a mean miss of 25%. On 36 shifts of a host's atom with one or two known bonds changed, r²SCAN's mean miss was 0.63 eV, or 56% of the measured shifts' mean size (59% in HSE06 and 52% in PBEsol). Of the 34 that were measured at 0.3 eV or more, it gave 33 the right sign and 1 almost no shift, but it gave the smaller shift of Si–H in silicon the wrong sign. All are lines of O, C, Si, Ge or As, so no metal's line was checked, and none was measured at a lone defect in a bulk crystal. They are of the same bond at a surface, at an interface or in a film, where its strain, screening and charge differ. Our shift was too large in 13 of the 14 where our defect was charged (mostly O–H), and too small in 15 of the 22 where it was neutral. On 6 shifts between two forms of a guest, mostly in heavily doped or implanted samples, r²SCAN's mean miss was 2.55 eV (89%), with every sign right. Most of that miss is from two shifts in SiO₂ between forms of opposite charge, which it made about 2.5 times too large.", "known_error": "In our tests in r²SCAN, a cell about twice as large moved 35 shifts at 16 charged defects by a mean 0.02 eV (1.5% of their mean size) and at most 0.08, and 12 shifts at 6 neutral ones by a mean 0.04 eV (6%) and at most 0.15, at a deep defect in silicon. A cutoff of 600 eV with harder PAW files for the light elements moved 20 shifts by a mean 0.01 eV (0.7%). Like atoms' core levels in the perfect cells differ by up to 0.04 eV, and mostly by under 0.01, so a shift of under 0.1 eV means little. Searching 47 defects again, with three times the random moves, found a state that was over 0.1 eV lower at 5 of their 154 stable charges (3%), all in oxides.", "notes": ["Ni's own line isn't given, as this defect is the reference for Ni's other forms in this crystal.", "With one k-point, atoms that should be alike beside a deep defect in silicon can differ in their places and shifts, and the most shifted of them is the one given. This host has shown the same error."], "lines": [{"line": "C 1s", "atom": "C5", "which": "the C whose bonds the defect changes most, or one of several such, which is on or near a site of its own, 1.8 Å from the nearest part of the defect", "neighbours_in_r²SCAN": "3 C at 1.50 Å and 1 Ni at 1.77 Å", "against": "the line of C in the perfect crystal", "note": "With the hole the lowest empty level lies only 0.07 eV in r²SCAN and 0.03 eV in PBEsol above the highest filled one, at this k-point, and the far atoms feel only part of the charge that they do of a hole in the perfect crystal (54% in r²SCAN, 61% in HSE06 and 50% in PBEsol). So some charge may have fallen towards that hole, or another final state may lie close by, and this shift is less sure.", "shift_eV": {"r²SCAN": 1.21, "HSE06": 1.4, "PBEsol": 1.2}, "agreement_between_methods": "The three methods agree on the sign. They span 0.20 eV, or 16% of their mean size.", "parts_in_r²SCAN_eV": {"initial_state": 1.88, "screening": -0.67}, "alignment_and_images_included_in_r²SCAN_eV": 1.23, "reference_sites_in_r²SCAN": [{"neighbours": "4 C at 1.54 Å"}]}], "structure_in_r²SCAN": {"shape": "One Ni lies on a 4-fold site of C, with 4 C at 1.76 to 1.77 Å.", "largest_force_eV_per_Å": 0.03, "triplet_above_the_closed_shell_at_this_structure_and_k_point_eV": 1.41, "nearest_and_most_shifted_atoms": {"columns": "atom, x, y and z (Å from the defect's middle), and initial-state shift (eV; C 1s) from its own site in the perfect crystal, or for one of the defect's own atoms from its reference", "rows": ["Ni1 0.000 0.000 0.000 –", "C2 -1.012 -1.032 1.011 +1.82", "C3 -1.012 1.012 -1.032 +1.82", "C4 1.033 1.012 1.012 +1.82", "C5 1.021 -1.020 -1.020 +1.88", "C6 -1.791 1.791 -0.010 +1.70", "C7 0.011 1.791 1.791 +1.70", "C8 -1.791 -0.010 1.791 +1.70", "C9 -1.791 -0.008 -1.808 +1.70", "C10 0.008 1.791 -1.808 +1.71", "C11 -1.791 -1.808 -0.008 +1.70", "C12 0.008 -1.808 1.791 +1.71", "C13 1.809 1.791 -0.008 +1.70", "C14 1.809 -0.008 1.791 +1.70", "C15 0.008 -1.806 -1.806 +1.68", "C16 1.807 -0.008 -1.806 +1.68"]}, "primitive_cell_Å": ["0.0000 1.7799 -1.7799", "-1.7799 -1.7799 0.0000", "0.0000 1.7799 1.7799"], "supercell_matrix": [[-3, 0, 3], [-3, 0, -3], [-3, -6, -3]], "nearest_image_Å": 10.7}, "run_times": ["r²SCAN relaxation in VASP, with core levels and a triplet's single point (216 atoms): 270 s on 16 vCPUs (Intel Xeon).", "r²SCAN relaxation of the perfect cell in VASP, with core levels (216 atoms): 132 s on 16 vCPUs (AMD EPYC).", "r²SCAN single point in VASP, and its Bader charges in critic2 (216 atoms): 308 s on 16 vCPUs (AMD EPYC).", "r²SCAN single points without a core hole and with each, in VASP, from a semilocal warm-up, 2 runs (216 atoms): 195 to 780 s each on 16 vCPUs (AMD EPYC, Intel Xeon).", "HSE06 single point without a core hole, in VASP, from a semilocal warm-up, 2 runs (216 atoms): 305 to 818 s each on 16 vCPUs (AMD EPYC, Intel Xeon).", "HSE06 single point with a core hole, in VASP, from a semilocal warm-up, 2 runs (216 atoms): 361 to 3,302 s each on 16 vCPUs (AMD EPYC, Intel Xeon).", "PBEsol single points without a core hole and with each, in VASP, from a semilocal warm-up, 2 runs (216 atoms): 130 to 291 s each on 16 vCPUs (AMD EPYC).", "PBEsol single point without a core hole, in VASP, from a semilocal warm-up (216 atoms): 38 s on 16 vCPUs (Intel Xeon)."]}